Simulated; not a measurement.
{"formula": "Sc2Ru3Ga2", "space_group": "C2/m", "property": "Mössbauer parameters", "of": {"nucleus": "99Ru"}, "method": {"name": "r²SCAN", "program": "dft", "known_error": "In our tests its isomer shifts missed 11 measured ones by 0.06 mm/s on average, of a range of 1.9."}, "notes": ["The parameters are for atoms at rest. Velocities are for the γ ray of 89.4 keV. The coupling is eQVzz, for the excited level's tabulated quadrupole moment Q of +231 mb (Stone, IAEA, INDC(NDS)-0833, 2021). A site's number counts its element's sites in the structure's order.", "The isomer shift is against Ru metal, from the density at the nucleus by a straight line that is fitted to the measured shifts of 11 sites. Four of those are complex ions, which we calculated in salts of our own choice. We haven't compared this nucleus's calculated couplings with measured ones."], "structure": {"cell": {"a": 8.067, "b": 4.346, "c": 6.441, "beta": 104.65}, "sites": [["Sc", "4i", 0.2997, 0, 0.8435], ["Ru", "2a", 0, 0, 0], ["Ru", "4i", 0.4019, 0, 0.3152], ["Ga", "4i", 0.1101, 0, 0.398]], "relaxed_in": "r²SCAN", "starting_structure": "a calculated one from the Alexandria database"}, "values": {"sites": {"Ru1": {"isomer_shift_mm_per_s": -0.33, "quadrupole_coupling_mm_per_s": -0.33, "Vzz_1e21_V_per_m2": -4.2, "asymmetry": 0.54, "Vzz_axis": "at 13° to its shortest bond (to Ga)"}, "Ru2": {"isomer_shift_mm_per_s": -0.29, "quadrupole_coupling_mm_per_s": -0.32, "Vzz_1e21_V_per_m2": -4.12, "asymmetry": 0.45, "Vzz_axis": "along b"}}, "mean_isomer_shift_mm_per_s": -0.31}, "ground_state": {"method": "r²SCAN", "program": "dft", "energy_above_hull_meV_per_atom": 62, "magnetic_order": "none"}, "notes_on_the_results": {"notes": ["By Löwdin's projections, Ru1's d orbitals hold 7.54 electrons, and dxy + dx²−y² − (dxz + dyz)/2 − dz² is +0.11, with z along the axis of Vzz; Ru2's d orbitals hold 7.45 electrons, and dxy + dx²−y² − (dxz + dyz)/2 − dz² is −0.18, with z along the axis of Vzz. These counts move charge from anions to cations, so they compare only between sites with like neighbours, and to about 0.03 electron. A positive imbalance makes Vzz more positive, but uneven p orbitals, which aren't counted, often outweigh it."]}, "run_times": {"this_property": ["r²SCAN single point with electric field gradients, 2 runs (7 atoms): 15 s (1,600 k-points) and 24 s (3,750 k-points) on 16 vCPUs (AMD EPYC).", "r²SCAN single point (7 atoms, 810 k-points): 40 s on 4 vCPUs (AMD EPYC).", "Together these used 13 vCPU-minutes."]}}